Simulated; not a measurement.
{"reaction": "SnMe3(iBu) → SnHMe3 + Me2C=CH2", "what": "β-Hydride elimination from iBu in isobutyltrimethyltin, in the gas", "ligands": {"Me": "methyl", "iBu": "isobutyl"}, "about": "Each species is calculated as one uncharged molecule in vacuum, in its lowest form found, whatever its form in a real solid, liquid or vapour. Molecules are chosen to fill series, and some have never been made.", "series": ["β-Hydride elimination from iBu in MMe3(iBu), in the gas", "β-Hydride elimination from X in SnMe3X, in the gas", "β-Hydride elimination from iBu in Sn(iBu)Z3, in the gas"], "method": {"program": "The DFT code, in Gaussian basis sets, with all electrons and scalar relativity (X2C).", "structures": "Shapes, conformers and spins were searched with the learned potential OrbMol-v2. The lowest few of each spin were then relaxed in PBE0-D3(BJ), which also gave the harmonic vibrations. That used x2c-TZVPPall on C and H, and the energies' basis on other atoms.", "energies": "Single points on those structures, each with a search for lower electronic states, in x2c-TZVPPall (quadruple zeta from K on) with added diffuse functions, and with no counterpoise correction. Open shells are unrestricted, and so is a singlet where that lowers it. Each species has the spin that is lowest in ωB97M-V, which is the main method. ωB97M(2) is a double hybrid.", "CCSD(T)": "On restricted Hartree–Fock orbitals, in x2c-TZVPPall, plus MP2's change on going to x2c-QZVPPall with added diffuse functions. Hf to Hg instead have cc-pwCVTZ-PP and cc-pwCVQZ-PP, with core potentials. The valence is correlated, with any shells just under it, and the rest is frozen. It isn't extrapolated to a complete basis.", "thermal_terms": "An ideal gas at 1 bar, of rigid rotors with PBE0-D3(BJ)'s unscaled harmonic vibrations. The entropy of modes under about 100 cm⁻¹ is damped by Grimme's formula. Only one conformer counts, so entropies and free energies of floppy molecules are rough. All the methods share these terms, and the spin–orbit shift.", "charges_and_bond_orders": "Intrinsic charges and spin populations come from the DFT code's own form of intrinsic atomic orbitals, and bond orders are Wiberg–Mayer indices in similar orbitals.", "spin_orbit_coupling": "Its shift is that of self-consistent two-component PBE0, in a triple-zeta basis with spin–orbit core potentials on heavy atoms. A light degenerate radical has its first-order lowering instead, and a free F, Cl or Br atom has its hydride's shift plus that lowering (an atom's from the DFT code's built-in PBE atom)."}, "check_against_measurements": "This kind of step is unchecked, as the check had no such case. On 16 measured enthalpies of reductive elimination (of H2, CH4, SiH4 or a halogen, mostly from groups 13 and 14), ωB97M-V is off by a mean of 11 kJ/mol (3.7%), and passes the marks that were set beforehand.", "check_of_the_search": "Of 139 random reactions that were searched again, with 2.5 times the effort and other random starts, 0 of 263 species and 2 of 32 saddles came out over 4 kJ/mol lower. The largest fall in a barrier was 41 kJ/mol (13%). The reaction enthalpies moved by a mean of 0.1 kJ/mol (0.04%). That leaves out 1 whose repeat hadn't ended.", "products_less_reactants": {"enthalpy_at_298_K_kJ_per_mol": {"ωB97M-V": 89.2, "PBE0-D3(BJ)": 96.2, "r²SCAN-D4": 87.1, "ωB97M(2)": 91.9, "CCSD(T)": 91.7}, "agreement": "The 5 values agree on its sign. They span 9 kJ/mol, or 10% of ωB97M-V's.", "its_parts_kJ_per_mol": {"ωB97M-V electronic energy": 106.0, "spin–orbit shift": 0.0, "PBE0-D3(BJ) zero-point energy": -17.4, "heating to 298 K": 0.6}, "PBE0-D3(BJ)_entropy_at_298_K_J_per_mol_K": 159, "ωB97M-V_Gibbs_energy_at_1_bar_kJ_per_mol": {"298 K": 42, "500 K": 7, "700 K": -28}, "D3(BJ)_dispersion's_part_of_PBE0's_value_kJ_per_mol": 16.8}, "barrier": {"path": "One step, in the reactant's spin, in which a hydrogen moves from the ligand's β carbon to the centre, through a four-membered ring. No other mechanism was searched, and one may be faster.", "search": "It's the lowest found in 16 tries with the learned potential OrbMol-v2, refined in PBE0-D3(BJ). Only the potential's own saddle, which lies close by, was followed downhill to both sides.", "check_against_measurements": "This reaction counts as unchecked, as the check had too few cases like it. A check on 9 measured activation energies (of β-hydride elimination from alkyls of B, Al and Ga, and of the decay of SiH4, Si2H6 and GeH4) missed its marks, as only 5 gave a saddle in PBE0. With ωB97M-V added for such saddles, 9 of the same cases give one, and ωB97M-V is off by a mean of 10 kJ/mol (6.3%), and most on Si2H6, whose saddle lies under its products. Its changes between like molecules are 83% off, and too few are clear for a verdict.", "from_the_separate_reactants_to_the_saddle_without_tunnelling": {"enthalpy_at_298_K_kJ_per_mol": {"ωB97M-V": 295.5, "PBE0-D3(BJ)": 286.5, "r²SCAN-D4": 270.3, "ωB97M(2)": 299.7, "CCSD(T)": 299.3}, "agreement": "The 5 values agree on its sign. They span 29 kJ/mol, or 10% of ωB97M-V's.", "its_parts_kJ_per_mol": {"ωB97M-V electronic energy": 316.2, "spin–orbit shift": 0.1, "PBE0-D3(BJ) zero-point energy": -20.5, "heating to 298 K": -0.3}, "PBE0-D3(BJ)_entropy_at_298_K_J_per_mol_K": -12, "ωB97M-V_Gibbs_energy_at_1_bar_kJ_per_mol": {"298 K": 299, "500 K": 300, "700 K": 301}, "D3(BJ)_dispersion's_part_of_PBE0's_value_kJ_per_mol": -3.1}, "saddle_in_PBE0-D3(BJ)": {"imaginary_wavenumber_cm⁻¹": 813, "breaking": [{"bond": "C–H", "length_Å": 1.806, "order": 0.2}, {"bond": "Sn–C", "length_Å": 2.447, "order": 0.33}], "forming": [{"bond": "Sn–H", "length_Å": 1.946, "order": 0.4}], "moving_hydrogen's_intrinsic_charge_e": -0.29, "centre's_intrinsic_charge_e": 1.22, "atoms_Å": "Sn 0.000 0.000 0.000; C -1.257 0.321 -1.775; H -2.273 -0.032 -1.594; H -0.845 -0.208 -2.636; H -1.291 1.390 -2.002; C -1.145 0.999 1.531; H -1.780 0.269 2.034; H -1.777 1.767 1.085; H -0.474 1.440 2.267; C 1.934 0.631 -0.718; H 2.506 1.073 0.096; H 2.476 -0.238 -1.092; H 1.815 1.348 -1.531; C -0.324 -2.790 2.173; C 0.317 -2.531 0.849; C 1.713 -3.035 0.682; C -0.490 -2.381 -0.278; H 0.340 -2.544 3.000; H -1.257 -2.238 2.285; H -0.565 -3.860 2.216; H 0.933 -0.935 1.429; H 1.658 -4.127 0.589; H 2.175 -2.650 -0.226; H 2.339 -2.784 1.537; H -1.568 -2.405 -0.174; H -0.082 -2.584 -1.261"}}, "rates": {"method": "Transition-state theory for this one path, with no tunnelling or recrossing. It's capped where the step or its reverse would outrun the collisions of hard spheres 5 Å across. It's the forward rate alone, in the high-pressure limit, so a small molecule at a reactor's pressure can be far slower, and a surface far faster. The rates aren't checked against measurements, and an error of 10 kJ/mol changes one 8-fold at 300 °C. The methods share their entropies, whose error can be tenfold too, and isn't in the spread.", "200 °C": {"log10_of_the_rate_per_s": {"ωB97M-V": -20.1, "PBE0-D3(BJ)": -19.1, "r²SCAN-D4": -17.3, "ωB97M(2)": -20.6, "CCSD(T)": -20.5}, "spread_across_methods_in_powers_of_ten": 3.2, "in_ωB97M-V": {"set_by": "the saddle", "ΔH_kJ_per_mol": 296, "log10_of_the_prefactor_of_exp(−ΔH/RT)_per_s": 12.6}}, "300 °C": {"log10_of_the_rate_per_s": {"ωB97M-V": -14.3, "PBE0-D3(BJ)": -13.5, "r²SCAN-D4": -12.0, "ωB97M(2)": -14.7, "CCSD(T)": -14.6}, "spread_across_methods_in_powers_of_ten": 2.7, "in_ωB97M-V": {"set_by": "the saddle", "ΔH_kJ_per_mol": 297, "log10_of_the_prefactor_of_exp(−ΔH/RT)_per_s": 12.7}}, "400 °C": {"log10_of_the_rate_per_s": {"ωB97M-V": -10.2, "PBE0-D3(BJ)": -9.5, "r²SCAN-D4": -8.2, "ωB97M(2)": -10.5, "CCSD(T)": -10.5}, "spread_across_methods_in_powers_of_ten": 2.3, "in_ωB97M-V": {"set_by": "the saddle", "ΔH_kJ_per_mol": 297, "log10_of_the_prefactor_of_exp(−ΔH/RT)_per_s": 12.9}}}, "species": [{"species": "SnMe3(iBu)", "name": "isobutyltrimethyltin", "formula": "C7H18Sn", "spin": "singlet", "starts_relaxed": {"by the learned potential": 32, "by DFT, until clearly higher": 3}, "in_PBE0-D3(BJ)": {"bonds_to_the_centre": [{"ligand": "Me", "count": 3, "distances_Å": {"Sn–C": 2.15}, "bond_order": 0.88, "relaxed_force_constant_N_per_m": 211, "ligand's_intrinsic_charge_e": -0.29}, {"ligand": "iBu", "count": 1, "distances_Å": {"Sn–C": 2.162}, "bond_order": 0.86, "relaxed_force_constant_N_per_m": 203, "ligand's_intrinsic_charge_e": -0.27}], "angles_degrees": {"C–Sn–C": [109, 110, 111]}, "centre's_charge_e": {"intrinsic": 1.16, "Bader": 1.59}, "dipole_moment_D": 0.18, "highest_filled_level_eV": -7.2, "orbital_gap_eV": 6.86, "zero_point_energy_kJ_per_mol": 601.5, "entropy_at_298_K_J_per_mol_K": 500, "strongest_harmonic_infrared_bands_[cm⁻¹,km/mol]": [[531, 63], [777, 164], [3035, 80], [3106, 57], [3116, 83]], "atoms_Å": "Sn 0.000 0.000 0.000; C -1.477 0.597 -1.444; H -2.479 0.482 -1.030; H -1.400 -0.015 -2.343; H -1.334 1.642 -1.722; C -0.207 1.212 1.765; H -1.213 1.116 2.174; H -0.029 2.261 1.525; H 0.508 0.905 2.529; C 1.954 0.293 -0.848; H 2.728 0.020 -0.130; H 2.073 -0.324 -1.738; H 2.091 1.338 -1.129; C -0.247 -3.900 2.246; C 0.133 -2.459 1.929; C 1.630 -2.256 2.114; C -0.319 -2.073 0.524; H 0.040 -4.176 3.264; H -1.323 -4.057 2.144; H 0.255 -4.588 1.559; H -0.384 -1.813 2.648; H 2.191 -2.853 1.390; H 1.920 -1.211 1.975; H 1.951 -2.556 3.114; H -1.388 -2.272 0.402; H 0.199 -2.691 -0.217"}}, {"species": "SnHMe3", "name": "hydridotrimethyltin", "formula": "C3H10Sn", "spin": "singlet", "starts_relaxed": {"by the learned potential": 16, "by DFT, until clearly higher": 1}, "in_PBE0-D3(BJ)": {"bonds_to_the_centre": [{"ligand": "H", "count": 1, "distances_Å": {"Sn–H": 1.722}, "bond_order": 0.92, "relaxed_force_constant_N_per_m": 208, "ligand's_intrinsic_charge_e": -0.17}, {"ligand": "Me", "count": 3, "distances_Å": {"Sn–C": 2.146}, "bond_order": 0.89, "relaxed_force_constant_N_per_m": 214, "ligand's_intrinsic_charge_e": -0.29}], "angles_degrees": {"C–Sn–C": [110], "C–Sn–H": [109]}, "centre's_charge_e": {"intrinsic": 1.03, "Bader": 1.55}, "dipole_moment_D": 0.58, "highest_filled_level_eV": -7.83, "orbital_gap_eV": 7.56, "zero_point_energy_kJ_per_mol": 300.8, "entropy_at_298_K_J_per_mol_K": 370, "strongest_harmonic_infrared_bands_[cm⁻¹,km/mol]": [[513, 147], [765, 155], [787, 101], [1889, 217], [3155, 43]], "atoms_Å": "Sn 0.000 0.000 0.000; H -1.042 -1.278 0.495; C 1.783 -0.826 -0.864; H 2.446 -0.023 -1.187; H 1.535 -1.443 -1.728; H 2.308 -1.441 -0.134; C -1.004 1.217 -1.455; H -1.919 1.633 -1.033; H -0.357 2.038 -1.764; H -1.262 0.625 -2.333; C 0.515 1.197 1.705; H -0.380 1.625 2.156; H 1.028 0.592 2.452; H 1.176 2.009 1.400"}}, {"species": "Me2C=CH2", "name": "isobutene", "formula": "C4H8", "smiles": "C=C(C)C", "spin": "singlet"}], "run_times": ["search over shapes, conformers and spins, with the learned potential OrbMol-v2, 3 runs (12 to 26 atoms): 18 to 254 s each on 4 vCPUs (AMD EPYC, Intel Xeon).", "PBE0-D3(BJ) relaxations and vibrations, in the DFT code (26 atoms): 524 s on 8 vCPUs (AMD EPYC).", "single points in four functionals, with PBE0's charges and bond orders, in the DFT code, 2 runs (26 atoms): 192 to 217 s each on 8 vCPUs (AMD EPYC).", "PBE0-D3(BJ) relaxations and vibrations, in the DFT code, 2 runs (12 to 14 atoms): 16 to 156 s each on 4 vCPUs (AMD EPYC).", "single points in four functionals, with PBE0's charges and bond orders, in the DFT code, 2 runs (12 to 14 atoms): 53 to 93 s each on 4 vCPUs (AMD EPYC).", "PBE0 single points without and with spin–orbit coupling, in the DFT code, 2 runs (26 atoms): 24 to 28 s each on 8 vCPUs (AMD EPYC).", "CCSD(T) in a triple-zeta basis, and MP2 in a quadruple-zeta one, in the DFT code (26 atoms): 26 s on one H100.", "PBE0 single points without and with spin–orbit coupling, in the DFT code, 2 runs (12 to 14 atoms): 4 to 12 s each on 4 vCPUs (AMD EPYC).", "CCSD(T) in a triple-zeta basis, and MP2 in a quadruple-zeta one, in the DFT code (14 atoms): 51 s on 16 vCPUs (AMD EPYC).", "CCSD(T) in a triple-zeta basis, and MP2 in a quadruple-zeta one, in the DFT code (12 atoms): 16 s on 8 vCPUs (AMD EPYC).", "search for the saddle point, with the learned potential OrbMol-v2 (26 atoms): 476 s on 4 vCPUs (AMD EPYC).", "PBE0-D3(BJ) saddle search and vibrations, in the DFT code (26 atoms): 235 s on 8 vCPUs (AMD EPYC).", "CCSD(T) in a triple-zeta basis, and MP2 in a quadruple-zeta one, in the DFT code (26 atoms): 26 s on one H200."]}